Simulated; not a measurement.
{"formula": "Rb3AgPb2F9", "space_group": "P-3m1", "property": "Bader charges", "method": {"name": "r²SCAN, with Bader's analysis of the density", "program": "our DFT code", "known_error": "In our tests on over 100 crystals, our DFT code's and VASP's mean charges of an element differed by 0.01 e in the median, and by about 0.3 e at most, in perchlorates, where our DFT code's match a calculation with all the electrons."}, "notes": ["A Bader charge is not an oxidation state: in a salt it's usually smaller, and in an alloy it also counts how the atoms share the space.", "Our own script averages the atoms' charges, and gives any maximum of the density on a bond between two like atoms of a non-metal or metalloid to those atoms.", "Electrons between the atoms, as in an electride, count as an atom's unless the density has a maximum there.", "The values leave out spin–orbit coupling.", "The remaining notes are on the crystal's structure and ground state.", "Without a U, r²SCAN can turn an insulating oxide or halide with moments into a metal.", "r²SCAN can give a metal moments that are too large, or that the real one lacks, and can choose the wrong order."], "structure": {"cell": {"a": 6.524, "c": 8.123}, "sites": [["Rb", "1a", 0, 0, 0], ["Rb", "2d", "1/3", "2/3", 0.3547], ["Ag", "1b", 0, 0, 0.5], ["Pb", "2d", "1/3", "2/3", 0.824], ["F", "3e", 0.5, 0, 0], ["F", "6i", 0.1646, 0.8354, 0.6602]], "relaxed_in": "r²SCAN", "starting_structure": "a calculated one from the Alexandria database"}, "values": {"mean_charges_e": {"Rb": 0.92, "Ag": 1.05, "Pb": 1.66, "F": -0.79}, "mean_basin_volumes_Å3": {"Rb": 28.7, "Ag": 16.2, "Pb": 19.6, "F": 17.5}}, "ground_state": {"method": "r²SCAN", "program": "our DFT code", "energy_above_hull_meV_per_atom": 55, "magnetic_order": "antiferromagnetic"}, "notes_on_the_results": {"notes": ["The remaining notes are on the crystal's structure and ground state.", "The ground state's Fermi level lies about 0.3 eV below a gap of about 3.7 eV, with 2 holes between them for every 30 atoms."]}, "run_times": {"this_property": ["Our DFT code, r²SCAN single point with Bader charges (30 atoms, 144 k-points, spin-polarised): 83 s on 16 vCPUs (Intel Xeon)."]}}